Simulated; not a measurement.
{"fragment": "CH3CH(CH2)NC(CH3)NCH(CH3)CH3", "formula": "C8H16N2", "face": "CoSi(100)", "about": "Part of a network of reactions for the thermal atomic layer deposition of CoSi on itself. The slab was cut from the crystal at rev-vdW-DF2's lattice (a = 4.419 Å), and is 7.5 Å thick, with its lowest 50% of atoms held and Co and Si outermost. In rev-vdW-DF2 it had the lowest surface energy, by only 1 to 3%, of 29 endings of 6 low-index faces that aren't polar, each in its smallest cell, at chemical potentials midway between those of the film's equilibria with its two neighbouring solids. In rev-vdW-DF2's tests of this slab with Cl, CO and an adatom, a finer k-mesh than the energies' moved an energy of adsorption by up to 0.008 eV (0.5%), a wider cell (where the site was the same) by 0.005 eV (0.3%), and more held layers by 0.01 eV (0.7%), where the percentages are of those energies' mean size. The clean slab has no moment in rev-vdW-DF2, but r²SCAN+rVV10 has a magnetic state that is 20 meV an atom lower, which isn't used.", "method": "Plane-wave PAW DFT. rev-vdW-DF2 made the structures and vibrations, from starts that learned potentials proposed, and r²SCAN+rVV10, optB88-vdW and RPBE are single points on those structures. optB88-vdW is close kin to rev-vdW-DF2, so their agreement shows little, and RPBE has no dispersion, so it binds large fragments too weakly. A star marks what is adsorbed. Each fragment is alone in its cell on a clean face, where a film that grows is crowded and rough. Energies are electronic, with no zero-point energy unless they say so. The slab is Co64Si64, with its lowest 64 atoms held, in a cell of 1.56 nm² by 25 Å, with a dipole correction. Its k-mesh is 2×2 shifted for structures and 2×2 shifted for energies, which are extrapolated from a Gaussian smearing of 0.2 eV. Each energy had a search for lower electronic states. rev-vdW-DF2's also tested for a magnet, and the other methods have spin only where it found one. Free molecules and solids were relaxed in rev-vdW-DF2 too, in cells and meshes of their own, and each method has one cutoff for them and the slab. Atoms count as bonded within 1.22 times the sum of their covalent radii plus 0.1 Å, and hollows of different stacking aren't told apart. Wavenumbers are with the slab held still, so by the reduced mass the stretch of a bond to one of its atoms is too low, by up to about half where that atom is much the lighter.", "search": "The learned potential PET-MAD relaxed 112 starts, which were made by docking it at random sites. It then tried 96 changes to the lowest. Another learned potential relaxed 144 more starts. DFT relaxed 4 of the proposed structures.", "known_errors": ["Against 9 binding energies of H, O and small molecules on Ru, Rh and Ir, derived from measurements, the mean absolute error was 0.33 eV (29% of the mean size) in rev-vdW-DF2, 0.49 (43%) in r²SCAN+rVV10, 0.33 (29%) in optB88-vdW and 0.29 (25%) in RPBE. In rev-vdW-DF2, all of them were too strong. RPBE's error is mostly that of NH₃ and two alkanes, which it binds too weakly or not at all. In rev-vdW-DF2, 7 differences between them of over 0.2 eV (0.61 on average) were 25% off, and 100% had the right sign. So rev-vdW-DF2 missed our pass mark (0.2 eV and 25%, with differences under 50% off and 85% right in sign). Trends between faces are barely tested. No measured case had a halogen, a precursor or a large ligand, or was on Mo or a compound.", "A random 75 early fragments were searched again, about three times as hard and from another seed. In rev-vdW-DF2 that found a state over 0.1 eV lower (3% of a mean formation energy) in 6 of them, by at most 0.8 eV. The larger ones among them had had about 50 to 65 starts on PET-MAD, where later ones have 112."], "first_starts_that_became_something_else_on_PET-MAD": {"CH3CH(CH3)NC(CH3)NC(CH2)CH3* + H*": 3, "cyclo[C(CH3)N(CH(CH3)2)CH2CH(CH3)N]*": 2, "cyclo[CH(CH3)CH2N(C(CH3)(NCH(CH3)2))]*": 2, "CH3CH(CH3)NC(CH3)NC(CH3)CH3*": 1}, "formation_energy_eV": {"reaction": "8 CH4(g) + 2 NH3(g) → CH3CH(CH2)NC(CH3)NCH(CH3)CH3* + 11 H2(g)", "rev-vdW-DF2": 4.93, "r²SCAN+rVV10": 5.66, "optB88-vdW": 4.75, "RPBE": 8.33, "range": "3.58 eV, 60% of their mean size (0.91 eV without RPBE)", "signs": "agree"}, "in_rev-vdW-DF2": {"bonded": "C to 1 Si; N to 1 Co; N to 1 Si", "bonds_to_the_slab_Å": {"C1–Si(s)": [1.93], "N10–Co(s)": [1.96], "N16–Si(s)": [1.83]}, "own_bonds_Å": {"C1–C4": 1.53, "C4–C6": 1.53, "C4–N10": 1.49, "N10–C11": 1.33, "C11–C12": 1.51, "C11–N16": 1.36, "N16–C17": 1.48, "C17–C19": 1.53, "C17–C23": 1.53}, "bader_charge_e": -1.25, "bader_charges_e": {"C1": -0.6, "C4": 0.34, "C6": 0.01, "N10": -1.07, "C11": 1.01, "C12": 0.02, "N16": -1.39, "C17": 0.34, "C19": 0.02, "C23": 0.02}, "work_function_eV": {"clean": 4.79, "with_it": 3.83}, "d_band_centre_of_the_bonded_atoms_when_clean_eV": -1.05, "largest_move_of_a_slab_atom_Å": 0.16, "poses_and_their_eV_above_it_on_the_structures_mesh": [["C to 1 Si; N to 1 Co; N to 1 Si", 0.0], ["C to 1 Si; N to 1 Co; N to 1 Si", 0.03], ["C to 1 Co; N to 1 Si; N to 1 Co", 0.22]], "structure_Å": "C1 0.00 0.00 2.02; H2 -0.65 -0.88 2.17; H3 -0.53 0.88 2.43; C4 1.34 -0.19 2.75; H5 1.10 -0.61 3.73; C6 2.08 1.13 2.97; H7 2.26 1.64 2.02; H8 1.47 1.80 3.61; H9 3.05 0.96 3.46; N10 2.21 -1.14 2.00; C11 2.74 -2.15 2.67; C12 2.53 -2.32 4.16; H13 1.47 -2.50 4.36; H14 3.09 -3.18 4.54; H15 2.84 -1.43 4.72; N16 3.45 -3.08 1.98; C17 4.48 -3.96 2.58; H18 5.07 -4.31 1.68; C19 3.94 -5.25 3.18; H20 4.77 -5.94 3.41; H21 3.27 -5.75 2.45; H22 3.37 -5.09 4.10; C23 5.51 -3.22 3.44; H24 5.85 -2.31 2.92; H25 6.39 -3.87 3.58; H26 5.14 -2.95 4.43; Si(s) 0.29 0.14 0.13; Co(s) 2.42 -0.94 0.06; Si(s) 3.46 -2.99 0.16"}, "run_times": ["a search for a fragment's poses with the learned potential PET-MAD (154 atoms): 1,331 s on 16 vCPUs (Intel Xeon).", "relaxations with a learned potential, and not DFT (154 atoms): 54 s on one shared H100.", "rev-vdW-DF2 relaxation of a slab, 5 runs (128 to 154 atoms): 64 to 1,086 s each on 16 vCPUs (AMD EPYC, Intel Xeon).", "rev-vdW-DF2 single point on a slab, with a search for lower electronic states, 3 runs (128 to 154 atoms): 55 to 2,091 s each on 16 vCPUs (AMD EPYC).", "r²SCAN+rVV10 single point on a slab, with a search for lower electronic states, 2 runs (128 to 154 atoms): 196 to 554 s each on 16 vCPUs (AMD EPYC, Intel Xeon).", "optB88-vdW single point on a slab, with a search for lower electronic states, 2 runs (128 to 154 atoms): 63 to 87 s each on 16 vCPUs (AMD EPYC).", "RPBE single point on a slab, with a search for lower electronic states, 2 runs (128 to 154 atoms): 44 to 414 s each on 16 vCPUs (AMD EPYC, Intel Xeon).", "rev-vdW-DF2 force constants of an adsorbate by finite differences in the DFT code, 5 runs (154 atoms): 937 to 3,061 s each on 16 vCPUs (AMD EPYC, Intel Xeon)."]}